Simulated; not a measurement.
{"formula": "YGaS3", "space_group": "Ama2", "property": "point defect", "of": {"defect": "Zr on Y's site"}, "method": {"name": "HSE06 supercell at one k-point, with the atoms held where r²SCAN+rVV10 left them after a search in PBEsol, and corrected for its size", "program": "VASP 6.6.1, with our DFT code for the band gap and the permittivities, and pydefect 0.10.1 for the correction"}, "notes": ["Charges from +1 to −1 were calculated, in a supercell of 50 atoms whose images lie 10.0 Å apart. There, at one mean-value k-point, away from Γ, VASP relaxed ten defect structures with PBEsol, and then, with r²SCAN+rVV10, the best at each charge that the defect held. A relaxation stops, often at its first step in the second functional, once it is predicted to gain under 4 meV more in the first or 8 meV in the second, and that gain is counted. One that runs out of steps may have up to 50 meV left. The size correction (after Kumagai and Oba) uses a static permittivity of 5.8 to 11.4 by axis.", "VASP then ran HSE06 on four of the defect's structures and on the perfect cell, with the atoms held. Those are the states that were stable in r²SCAN or might become so, with any other spin that lay lowest in PBEsol but that neither of the two could hold, and the hybrid hasn't tested any other charge. The valence-band top is the perfect cell's highest level, moved by r²SCAN's step from its k-point to the true top, and the gap of 2.8 eV is HSE06's by our DFT code.", "Where Zr has a partly filled d or f shell, its levels are less sure, since its structures and spins come from semilocal functionals, and a hybrid too can misplace such a shell.", "Only the nearest neighbours are listed, so longer bonds may be left out.", "The remaining notes are on the crystal's structure and ground state.", "The gap in r²SCAN+rVV10 is typically 20 to 30% too narrow, by our tests."], "caution": "Some of these results are doubtful; see the notes after them.", "structure": {"cell": {"a": 3.861, "b": 20.722, "c": 6.328}, "sites": [["Y", "4b", 0.25, 0.1698, 0], ["Ga", "4b", 0.25, 0.3834, 0.0646], ["S", "4b", 0.25, 0.0713, 0.7063], ["S", "4b", 0.25, 0.2822, 0.2301], ["S", "4b", 0.25, 0.39, 0.7133]], "relaxed_in": "r²SCAN+rVV10", "starting_structure": "a calculated one from the Alexandria database"}, "values": {"host_band_gap_eV": 2.85, "stable_charges": [1, 0], "further_charges_may_be_stable": true, "transition_levels": [{"charges": "+1/0", "above_valence_band_eV": 2.17, "below_conduction_band_eV": 0.67}]}, "ground_state": {"method": "r²SCAN+rVV10", "program": "our DFT code", "energy_above_hull_meV_per_atom": 63, "magnetic_order": "none"}, "notes_on_the_results": {"notes": ["As the Fermi level rises through the gap, the defect's charge goes from +1 to 0. (+1/0) lies 2.17 eV above the valence-band top and 0.67 eV below the conduction-band bottom. No negative state was found to be stable in the gap (but no starting structure put a second electron into the first one's distortion).", "Counting from the valence-band top, the study from r²SCAN+rVV10's energies, in the same gap, has (+1/0) at 2.02 eV. That study's energy at a charge of 0 isn't plain r²SCAN's, whose self-interaction tends to spread a carrier. The trapped electron's energy is taken from its orbital, as calculated in the same structure without that carrier.", "At a charge of +1, it has 6 S at 2.50 to 2.66 Å, where Y had 6 S at 2.66 to 2.76 Å. At a charge of 0, with one unpaired electron and 69% of the atoms' spin on one Zr, it has 6 S at 2.53 to 2.71 Å, where Y had 6 S at 2.66 to 2.76 Å.", "With self-interaction taken out, the study in r²SCAN traps an electron 0.82 eV from the conduction-band bottom, at a charge of 0. Methods can differ by half an eV or more on such a carrier, even on one structure.", "HSE06 often makes so wide a gap too narrow, by a few tenths of an eV or, in the widest, by over 2 eV, so levels may lie further from one edge or both than is given, and one just inside the true gap may be missed."], "on_the_method": {"known_error": "Twenty donors' levels were 0.13 eV from measured ones on average, but the eight deeper than 0.1 eV were 0.3 off and the worst 1.2."}}, "run_times": {"this_property": ["Our DFT code, r²SCAN single point, 2 runs (10 atoms): 8 s (36 k-points) and 15 s (144 k-points) on 4 vCPUs (AMD EPYC).", "Our DFT code, r²SCAN single point with band energies, 2 runs (10 atoms, 36 k-points): 12 s (bands at 9 k-points) and 25 s (bands at 61 k-points) on 4 vCPUs (AMD EPYC).", "Our DFT code, HSE06 single point with band energies (10 atoms, 36 k-points, bands at 1 k-point): 29 s on 16 vCPUs (AMD EPYC).", "Our DFT code, r²SCAN single point with band energies (10 atoms, 72 k-points, bands at 4 k-points): 17 s on 4 vCPUs (Intel Xeon).", "Our DFT code, r²SCAN DFPT Γ-point phonons, permittivity and Born charges with their ground state (10 atoms, 60 k-points, further k-points of its own for the field's response): 22 s on 16 vCPUs (AMD EPYC).", "pydefect, finite-size charge corrections, 18 runs: 2 to 4 s each on 4 vCPUs (AMD EPYC), summing to 43 s.", "Its runs, timed or not, include those on the perfect crystal, and the semilocal search for the defect's structures."]}}